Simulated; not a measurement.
{"formula": "La6Ga2ON", "space_group": "Fm-3m", "property": "orbital make-up of the electronic states", "method": {"name": "r²SCAN+rVV10, with Löwdin's projections of the states", "program": "our DFT code", "known_error": "In our tests on 61 crystals, our DFT code and VASP agreed within 0.05 eV on a centre and 1 point on a share nine times in ten, but another choice of orbitals often changes a share by 10 to 60% of itself, and typically moves a centre by 0.1 eV, or by 0.3 for an early metal's d and 0.7 for a metal's p."}, "notes": ["Our DFT code projects the states on free atoms' orbitals, made orthogonal by Löwdin's method, and our own script averages over energy, so counts and shares are approximate.", "A shell's centre is the mean energy of the middle 80% of its filled states, over all its element's atoms, and its marks are the means around their 10% and 90% points. Its count includes its share of the bonds, so a formally empty shell has one too.", "What a shell has below the lowest energy that is counted, as in the 2s bands of N, O and F, is left out, so its count can be short.", "Energies are from the Fermi level, and states are counted down to −12 eV, or −17 for Ga 4s. A shell may have gaps between its marks, so its centre is a mean and needn't be a level. Weight in a distant band can pull a mark far out, and the centre too.", "Densities of states are of both spins, and are converged to about 5%, except beside narrow peaks and in dips. Those at the Fermi level are averaged over about 0.1 eV, so beside a steep edge they take in its tail.", "The rest of the states lies in shells that aren't named, such as most elements' outer s, or in no orbital, as between the atoms. Most metals' empty p shells aren't projected on, so their neighbours' counts and shares take in part of that weight.", "The d shell of La is wide enough to take in part of the neighbours' states, so its weight in the filled states and at the Fermi level can be too high.", "The f shell of La is empty in the free atom, so its count is mixed in from other states, and its weight in the filled states and at the Fermi level depends much on the projection."], "structure": {"cell": {"a": 10.031}, "sites": [["La", "24e", 0.2518, 0, 0], ["Ga", "8c", 0.25, 0.25, 0.25], ["O", "4a", 0, 0, 0], ["N", "4b", 0.5, 0.5, 0.5]], "relaxed_in": "r²SCAN+rVV10", "starting_structure": "a calculated one from the Alexandria database"}, "values": {"filled_shells": {"La 5d": {"electrons_per_atom": 1.9, "centre_eV": -1.75, "lower_mark_eV": -5.5, "upper_mark_eV": -0.3}, "La 4f": {"electrons_per_atom": 0.2, "centre_eV": -2.14, "lower_mark_eV": -5.2, "upper_mark_eV": -0.2}, "Ga 4s": {"electrons_per_atom": 1.2, "centre_eV": -5.62, "lower_mark_eV": -5.9, "upper_mark_eV": -5.0}, "Ga 4p": {"electrons_per_atom": 2.2, "centre_eV": -1.2, "lower_mark_eV": -2.0, "upper_mark_eV": -0.5}, "O 2p": {"electrons_per_atom": 4.7, "centre_eV": -5.42, "lower_mark_eV": -5.7, "upper_mark_eV": -3.9}, "N 2p": {"electrons_per_atom": 3.8, "centre_eV": -3.24, "lower_mark_eV": -4.3, "upper_mark_eV": -3.0}}, "states_at_the_fermi_level_per_eV_per_atom": 0.41, "mean_states_per_eV_per_atom_in_ranges_from_the_fermi_level": {"−1.5 to 0 eV": 0.78, "−0.3 to 0 eV": 0.53, "0 to 0.3 eV": 0.4, "0 to 1.5 eV": 1.01}, "shares_at_the_fermi_level_percent": {"La 5d": 78, "La 4f": 9, "Ga 4p": 8, "N 2p": 1, "O 2p": 1, "the rest": 4}, "states_at_the_fermi_level_per_eV_per_atom_of_its_element": {"La 5d": 0.53, "La 4f": 0.064, "Ga 4s": 0.002, "Ga 4p": 0.17, "O 2p": 0.022, "N 2p": 0.024}}, "ground_state": {"method": "r²SCAN+rVV10", "program": "our DFT code", "energy_above_hull_meV_per_atom": 0, "magnetic_order": "none"}, "notes_on_the_results": {"notes": ["Within 1.5 eV of the Fermi level the density of states, per eV and atom and averaged over about 0.1 eV, is highest (1.72) at +1.30 eV. Within 1.5 eV of the Fermi level it is lowest (0.35) at +0.10 eV."]}, "run_times": {"this_property": ["Our DFT code, r²SCAN+rVV10 single point with density of states (10 atoms, 6×6×6 k-mesh, 12×12×12 k-mesh for the density of states): 11 s on 16 vCPUs (AMD EPYC)."]}}